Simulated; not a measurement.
{"formula": "Pb4ZrTi3O12", "space_group": "I4mm", "property": "thermal expansion", "method": {"name": "the quasi-harmonic approximation to first order (Grüneisen's relation), by finite displacements in r²SCAN", "program": "The DFT code for the forces and stresses, with our own scripts for the phonons and their sums", "known_error": "In our test of r²SCAN on 31 insulators without moments, mostly simple and all bonded in three dimensions, the mean coefficient near 300 K was typically 9% from the measured one, and nine in ten were within 20%, while the seven whose axes were compared, all uniaxial, were typically 1 × 10⁻⁶/K off along an axis and 4 at worst, which a crystal that expands more may exceed."}, "notes": ["The phonons are frozen waves at 3 special wavevectors, in supercells of up to 40 atoms, with the crystal pulled and pushed by up to 0.8%.", "The modes and the stiffness are kept as at 0 K, so above 300 K a real crystal's coefficient usually rises further than these do.", "The full quasi-harmonic approximation, which lets the crystal soften as it swells and here, as a simplification, takes each frequency as a straight line in the strain, tends to overshoot in insulators.", "The listed modes are at the volume of 0 K, and their Grüneisen parameters are for pressure from all sides. A single mode's is less sure than a group's, above all at a low frequency.", "Left out are defects, melting and other changes of phase, and any anharmonicity beyond the modes' shift with strain.", "A mean coefficient is over the directions, and at one temperature unless a range is named. The bulk moduli are Reuss's bound. Those at 0 and 300 K are the static lattice's at those temperatures' volumes, so they have only the softening that comes from swelling. The modes are grouped by frequency, and their Grüneisen parameters are weighted by heat capacity. Those, the thermal pressures and any compliances are at the volume of 0 K with zero-point motion, and the mean coefficient is the thermal pressure over three times the modulus there.", "Wavevectors q are in the reciprocal axes of the conventional cell.", "The vibrations are calculated without spin–orbit coupling, which can shift them with such heavy atoms.", "The remaining notes are on the crystal's structure and ground state.", "The gap in r²SCAN is typically 20 to 30% too narrow, by our tests."], "caution": "Some of these results are doubtful; see the notes after them.", "structure": {"cell": {"a": 7.869, "c": 8.669}, "sites": [["Pb", "8c", 0.241, 0.241, 0], ["Zr", "2a", 0, 0, 0.2853], ["Ti", "2a", 0, 0, 0.7703], ["Ti", "4b", 0, 0.5, 0.2744], ["O", "2a", 0, 0, 0.0594], ["O", "2a", 0, 0, 0.5675], ["O", "4b", 0, 0.5, 0.0734], ["O", "8d", 0.2482, 0, 0.8185], ["O", "8d", 0.2601, 0, 0.3261]], "relaxed_in": "r²SCAN", "starting_structure": "an ordered model of a disordered alloy, made by putting other elements into a structure from the Materials Project or the Crystallography Open Database and relaxing it with the learned potential PET-OMat"}, "values": {"mean_linear_expansion_at_300_K_1e-6_per_K": 2.8, "expansion_by_axis_at_300_K_1e-6_per_K": {"a": 14.3, "b": 14.3, "c": -20}, "thermal_pressure_by_axis_at_300_K_MPa_per_K": {"a": 3.1, "b": 3.1, "c": 0.93}, "compliances_at_0_K_per_TPa": {"S11 + S12": 7.4, "S13": -9.59, "S33": 42.8}, "mean_linear_expansion_by_temperature_1e-6_per_K": {"100 K": 1.5, "200 K": 2.5, "300 K": 2.8, "400 K": 2.8, "500 K": 2.8, "700 K": 2.8, "1000 K": null, "1300 K": null}, "mean_linear_expansion_from_300_to_1000_K_1e-6_per_K": null, "fully_quasi_harmonic_expansion_at_300_K_1e-6_per_K": 2.8, "mean_gruneisen_parameter_at_300_K": 0.17, "mean_frequency_by_third_of_the_modes_cm-1": {"lowest": 98, "middle": 263, "highest": 534}, "gruneisen_parameter_by_third_of_the_modes": {"lowest": 0.2, "middle": 0.2, "highest": 0.0}, "part_of_mean_expansion_by_third_of_the_modes_1e-6_per_K": {"lowest": 1.2, "middle": 1.5, "highest": 0.1}, "thermal_pressure_at_300_K_MPa_per_K": 0.43, "zero_point_swelling_percent_of_volume": 0.08, "volume_at_300_K_Å3_per_atom": 13.45, "density_at_300_K_g_per_cm3": 7.75, "static_bulk_modulus_GPa": 50, "bulk_modulus_at_0_K_GPa": 52, "bulk_modulus_at_300_K_GPa": 52, "heat_capacity_at_constant_pressure_at_300_K_J_per_K_mol_atoms": 20.4, "specific_heat_at_300_K_J_per_g_K": 0.325, "calculated_wavevectors": [{"at": "q = (1/2, 0, 1/2)", "percent_of_zone": 50.0, "modes_as_cm-1_and_gruneisen_parameter": [[44, -0.6], [46, 2.4], [46, -0.2], [48, 1.1], [56, -0.2], [61, -1.0], [65, -2.1], [71, -1.5], [72, 0.8], [77, 0.1], [81, 1.0], [87, 0.0], [130, 0.9], [134, 0.6], [139, 0.7], [145, 0.7], [155, 1.7], [164, 0.5], [167, 0.9], [178, -0.47], [193, 0.86], [194, -1.4], [201, -1.73], [205, -1.94], [205, 1.34], [214, 1.51], [221, 2.23], [243, -0.02], [260, -0.1], [261, -0.2], [271, -0.14], [279, 0.61], [295, -0.1], [299, -0.46], [300, 0.09], [313, 0.08], [317, 0.17], [324, 0.73], [332, 1.05], [337, -0.03], [342, 0.03], [359, -0.47], [370, -0.08], [381, -0.08], [415, 0.32], [432, 0.83], [441, 0.65], [448, -0.2], [453, -0.13], [458, -0.15], [475, 0.76], [524, 0.33], [555, -0.66], [594, -0.08], [633, 0.02], [647, -0.18], [738, -0.04], [796, -0.08], [810, -0.29], [815, -0.39]]}, {"at": "q = (1/2, 1/2, 0)", "percent_of_zone": 25.0, "modes_as_cm-1_and_gruneisen_parameter": [[49, -2.4], [50, -1.2], [52, -2.5], [54, -0.5], [55, 1.7], [59, 0.1], [65, 0.2], [67, 0.1], [73, -0.4], [74, -0.3], [76, -0.1], [84, 0.1], [124, 1.7], [130, 2.1], [144, 2.4], [149, 2.9], [160, -0.1], [163, 0.4], [174, -0.3], [177, -0.45], [195, 0.68], [199, 0.21], [212, 0.42], [219, 3.21], [220, 1.05], [231, 1.25], [236, -0.51], [241, -0.23], [258, 0.16], [258, 0.77], [259, 0.05], [277, 0.71], [284, 0.02], [296, 0.26], [301, 0.87], [315, -0.35], [320, -0.38], [333, -0.27], [335, 0.17], [340, 0.54], [362, -0.38], [362, 0.02], [375, -0.42], [381, 0.35], [387, -0.8], [390, 0.18], [436, 0.76], [457, 0.65], [459, -0.05], [464, 0.77], [465, -0.03], [546, 0.75], [556, -1.09], [599, -0.64], [638, 0.12], [678, -0.52], [729, 0.07], [743, -0.55], [805, -0.08], [843, -0.19]]}, {"at": "q = (0, 0, 1)", "percent_of_zone": 25.0, "modes_as_cm-1_and_gruneisen_parameter": [[43, 1.3], [43, 1.3], [47, -0.7], [57, 0.7], [63, -0.1], [63, -0.1], [70, 0.4], [70, 0.4], [91, 0.1], [97, 1.7], [100, 0.9], [107, 0.9], [119, -3.8], [128, -0.2], [128, -0.2], [145, -0.5], [145, -0.5], [150, -1.6], [150, -1.6], [154, 2.5], [174, -0.15], [175, -0.23], [175, -0.23], [178, 2.22], [209, 3.67], [238, 1.1], [238, 1.1], [259, 0.16], [259, 0.16], [261, -0.45], [261, -0.45], [280, 0.02], [280, 0.02], [298, 0.15], [303, -1.3], [317, 0.37], [317, 0.37], [320, -1.04], [326, 1.49], [326, 1.49], [334, -0.98], [357, -0.37], [384, 0.31], [384, 0.31], [426, -1.14], [442, 1.53], [449, 0.07], [449, 0.07], [460, -0.1], [488, 0.33], [488, 0.33], [526, 0.29], [526, 0.29], [559, -1.23], [621, 0.0], [664, -0.07], [708, -0.19], [733, -0.82], [810, -0.03], [858, -0.5]]}]}, "ground_state": {"method": "r²SCAN", "program": "dft", "energy_above_hull_meV_per_atom": 17, "magnetic_order": "none"}, "notes_on_the_results": {"notes": ["As a check, a set that samples the zone more coarsely (2 special wavevectors, in supercells of up to 40 atoms) gives a mean coefficient of 3.1 × 10⁻⁶/K and a mean Grüneisen parameter of 0.19. Along an axis the two sets' coefficients differ by up to 1.4 × 10⁻⁶/K. Both sets were chosen by the learned potentials PET-OMAD and PET-MAD, which give 2.6 and 1.1 × 10⁻⁶/K for the mean coefficient, on structures that the potentials relaxed and DFT didn't.", "By 1000 K its length along an axis has changed by over 1.7%, beyond which this first-order theory isn't trusted. At face value, and if the crystal stays solid, its mean coefficients in 10⁻⁶/K are 2.8 at 1000 K, 2.8 at 1300 K and an average of 2.8 from 300 to 1000 K, none of which is counted as a result.", "In the coarser set of wavevectors, the Grüneisen parameters of the groups of modes differ by up to 0.14, and their mean frequencies by up to 1%.", "Modes with a negative Grüneisen parameter, which stiffen as the crystal swells, take 4.5 × 10⁻⁶/K from the mean coefficient, which is 62% of what the rest adds. In the coarser set that share is 60%. They lie at 201 cm⁻¹ on average, with 55% of their kinetic energy on O.", "In DFT the crystal has no imaginary mode at the wavevectors that were calculated for these numbers, near the volume that zero-point motion gives it. It is stable throughout the zone in the learned potentials PET-OMAD, PET-MAD and PET-OMat, on structures that the potentials relaxed and DFT didn't.", "A separate calculation of its harmonic spectrum, by frozen waves, found no imaginary mode at its own wavevectors."]}, "run_times": {"this_property": ["The learned potential PET-OMAD, relaxation, and quasi-harmonic phonons in supercells (20-atom unit cell): 2.1 min on 4 vCPUs (Intel Xeon).", "The learned potential PET-MAD, relaxation, and quasi-harmonic phonons in supercells (20-atom unit cell): 3.5 min on 4 vCPUs (Intel Xeon).", "The learned potential PET-OMat, relaxation, and quasi-harmonic phonons in supercells (20-atom unit cell): 2.2 min on 4 vCPUs (Intel Xeon).", "r²SCAN single point, 32 runs (20 atoms, 5×5×5 k-mesh): 21 to 34 s each on 4 vCPUs (AMD EPYC), summing to 15 min.", "r²SCAN single point, 264 runs (40 atoms, 48 k-points): 31 to 64 s each on 16 vCPUs, summing to 2.9 h.", "Together these used 48 vCPU-hours."]}}